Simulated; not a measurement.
{"formula": "Bi4V2O11", "space_group": "Cm", "property": "surface energy and band edges", "of": {"face": "(1 1 0)", "terminations": ["half a plane of O, with Bi at 0.63 Å beneath it as cut", "half a plane of O, with O at 0.50 Å and Bi at 0.61 Å beneath it as cut"]}, "method": {"name": "r²SCAN on a slab", "program": "dft"}, "notes": ["The cut leaves half of one plane on each side, and a face that ends in a whole plane can have very different values.", "The slab's two sides differ, so its energy and stress are their means, and any pair of numbers is in the order of the terminations.", "The slab is bare and stoichiometric. A learned potential (PET-OMat) chose its cut.", "The values leave out spin–orbit coupling.", "The remaining notes are on the crystal's structure and ground state.", "With spin–orbit coupling a gap in r²SCAN is usually too narrow, so it needn't be nearer the real one than the gap without."], "caution": "Some of these results are doubtful; see the notes after them.", "structure": {"cell": {"a": 5.68, "b": 15.153, "c": 5.63, "beta": 92.21}, "sites": [["Bi", "4b", 0, 0.1612, 0], ["Bi", "4b", 0.0706, 0.3238, 0.4774], ["V", "2a", 0.0725, 0, 0.5125], ["V", "2a", 0.502, 0, 0.9422], ["O", "2a", 0.2795, 0, 0.119], ["O", "2a", 0.3731, 0, 0.6435], ["O", "2a", 0.9185, 0, 0.7546], ["O", "4b", 0.132, 0.3988, -0.0022], ["O", "4b", 0.3007, 0.2471, 0.2246], ["O", "4b", 0.3202, 0.2501, 0.7071], ["O", "4b", 0.4914, 0.4023, 0.3817]], "relaxed_in": "r²SCAN", "starting_structure": "a calculated one from the Alexandria database", "slab": {"atoms": 102, "thickness_A": 15.9, "surface_cell": {"a": 5.63, "b": 16.18, "gamma": 90.8}}}, "values": {"mean_surface_energy_J_per_m2": null, "ionisation_energy_eV": null, "electron_affinity_eV": null}, "ground_state": {"method": "r²SCAN", "program": "dft", "energy_above_hull_meV_per_atom": 17, "magnetic_order": "none"}, "notes_on_the_results": {"notes": ["As cut, the slab has an electric field inside, from a polar cut or from charge that passes between its sides, and it wasn't relaxed. Another termination of this face needn't have one. Such a field tilts a slab's levels, and makes its energy depend on its thickness. So its figures are unreliable, and none is given as a value.", "The cut breaks 6.6 Bi–O (2.26 to 2.46 Å) and 3.3 V–O (1.64 to 1.83 Å) bonds per nm², besides 4.4 Bi–O (2.84 to 2.98 Å) contacts, for the two new faces together.", "The remaining notes are on the crystal's structure and ground state.", "The crystal's relaxation moved far from the starting structure.", "Such an estimate is often off by about 10 meV per atom. The estimate rests on a structure that a learned potential relaxed, and DFT didn't.", "Another structure of this formula, one from the Materials Project in space group P2_1/c, lies 11 meV per atom below the crystal.", "Without spin–orbit coupling, a wide gap in r²SCAN of an oxide of Bi is typically within about 10% of the measured edge of absorption."], "on_the_method": {"known_error": "None applies, since it gives no value."}}, "run_times": {"this_property": ["The learned potential PET-OMat, first guess at the structure, which DFT may not use (17 atoms): 9 s on 4 vCPUs (AMD EPYC).", "The learned potential PET-OMat, screening and relaxations of candidate slabs, 6 runs (at most 128 atoms): from 1.7 min (1 face) to 15 min (13 faces) on 16 vCPUs (AMD EPYC), summing to 43 min.", "r²SCAN single point, 26 runs: from 15 s (34 atoms, 40 k-points) to 17 min (170 atoms, 28 k-points, cell with vacuum) on 16 vCPUs (AMD EPYC), summing to 77 min.", "r²SCAN single point, 5 runs (17 atoms): from 19 s (56 k-points) to 26 s (72 k-points) on 4 vCPUs (AMD EPYC), summing to 1.9 min.", "r²SCAN relaxation in a fixed cell, 2 runs (2 k-points, cell with vacuum): 64 s (102 atoms, 8 steps) and 2.3 min (170 atoms, 10 steps) on 16 vCPUs (AMD EPYC).", "r²SCAN single point with band energies (170 atoms, 6 k-points, bands at 17 k-points, cell with vacuum): 6.6 min on 16 vCPUs (AMD EPYC).", "r²SCAN single point with band energies, 2 runs (17 atoms, bands at 1 k-point): 11 s (32 k-points) and 12 s (36 k-points) on 4 vCPUs (AMD EPYC).", "HSE06 single point with band energies (17 atoms, 36 k-points, bands at 4 k-points): 29 s on 16 vCPUs (AMD EPYC).", "HSE06 single point (102 atoms, 2 k-points, cell with vacuum): 2.5 min on 16 vCPUs (AMD EPYC).", "Together these used 36 vCPU-hours.", "These runs were for 7 cuts of its faces together."]}}